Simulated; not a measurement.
{"formula": "RbNi4As3", "space_group": "P4/mmm", "property": "relaxed structure and formation energy", "method": {"name": "r²SCAN", "program": "dft", "known_error": "On compounds other than oxides and halides in our tests, it missed measured formation enthalpies by 0.06 eV per atom and volumes by 1.6% on average. Its competing phases and elements may have used any of our builds. Put on one zero, their energies agreed within 0.13 meV per atom in nine of ten, but about one magnetic run in fifty ended in another state."}, "notes": ["A learned potential took the relaxation's first steps, and DFT finished it. No distortion of lower symmetry was looked for, except any that an order of spins or orbitals brings, so the crystal may be unstable against one.", "The hull is built from a list of measured and predicted phases of these elements, in the same method. Most of those were relaxed by a learned potential and then loosely by DFT, which in a few left the potential's cell as it was.", "In our tests the cohesive energies of 22 transition metals missed by 0.4 eV per atom on average, and a compound carries its elements' errors in proportion.", "The states at the Fermi level are averaged over about 0.1 eV.", "A label such as As1 counts that element's sites, in the structure's order.", "The formation energy is relative to bcc Rb, ferromagnetic fcc Ni and black As (not its usual form).", "Our list of phases has no other structure of this formula, so none was compared."], "structure": {"cell": {"a": 3.771, "c": 10.156}, "sites": [["Rb", "1a", 0, 0, 0], ["Ni", "4i", 0, 0.5, 0.3611], ["As", "1b", 0, 0, 0.5], ["As", "2h", 0.5, 0.5, 0.2269]], "relaxed_in": "r²SCAN", "before_relaxation": {"source": "a calculated one from the Alexandria database", "space_group": "P4/mmm", "cell": {"a": 3.815, "c": 10.2}, "sites": [["Rb", "1a", 0, 0, 0], ["Ni", "4i", 0, 0.5, 0.3599], ["As", "1b", 0, 0, 0.5], ["As", "2h", 0.5, 0.5, 0.2248]]}}, "values": {"formation_energy_eV_per_atom": -0.358, "energy_above_hull_meV_per_atom": 32, "cohesive_energy_eV_per_atom": 3.85, "band_gap_eV": 0.0, "states_at_fermi_level_per_eV_per_atom": 0.61, "unenhanced_sommerfeld_coefficient_mJ_per_K2_per_mol_of_atoms": 1.43, "density_g_per_cm3": 6.27, "volume_Å3_per_atom": 18.06, "magnetic_order": "none", "dimensions_of_bonding": 3, "is_polar": false, "nearest_neighbours_Å": {"Ni–As": 2.33, "Rb–As": 3.52}, "neighbours": {"Rb": "8 As at 3.52 Å [RbAs₈ cube]", "Ni": "4 As (2 at 2.33 and 2 at 2.36 Å) and 5 Ni (4 at 2.67 and 1 at 2.82 Å) [NiAs₄ tetrahedron]", "As1": "8 Ni at 2.36 Å", "As2": "4 Ni at 2.33 Å and 4 Rb at 3.52 Å"}, "shortest_distances_of_other_pairs_Å": {"Rb–Rb": 3.77}, "lowest_mixture_of_other_formulas": [{"formula": "RbNi2As2", "space_group": "C2/m", "share_of_atoms": 0.505, "formation_energy_eV_per_atom": -0.458, "structure_is_from": "OQMD"}, {"formula": "RbNi8As4", "space_group": "I4/m", "share_of_atoms": 0.312, "formation_energy_eV_per_atom": -0.329, "structure_is_by_analogy": true}, {"formula": "Ni11As8", "space_group": "P4_12_12", "share_of_atoms": 0.183, "formation_energy_eV_per_atom": -0.309, "structure_is_from": "the Materials Project"}], "energy_above_that_mixture_meV_per_atom": 32}, "notes_on_the_results": {"notes": ["Through its 4 As, Ni shares edges with 5 Ni, and corners with 10 Ni (Ni–As–Ni 106 to 180°). That count leaves out Rb.", "The relaxed crystal is itself among the listed phases, one from Alexandria.", "No lower state came from starting with parallel or opposed spins. The relaxation ended with a net 0.19 μB in its cell of 8 atoms, which counts as only a trace, so the final run had no spin."]}, "run_times": {"relaxation_and_ground_state": ["The learned potential PET-OMat, first guess at the structure, which DFT may not use (8 atoms): 12 s on 4 vCPUs (Intel Xeon).", "r²SCAN single point, 10 runs: from 11 s (8 atoms, 72 k-points, spin-polarised) to 49 s (16 atoms, 128 k-points, spin-polarised, light settings) on 4 vCPUs (Intel Xeon), summing to 4.2 min.", "r²SCAN single point (16 atoms, 128 k-points, spin-polarised, light settings): 18 s on 16 vCPUs (Intel Xeon).", "r²SCAN relaxation, 2 runs (8 atoms, 256 k-points, spin-polarised): 27 s (6 steps) and 91 s (7 steps) on 16 vCPUs (Intel Xeon).", "r²SCAN single point with band energies (8 atoms, 324 k-points, bands at 160 k-points): 21 s on 4 vCPUs (Intel Xeon).", "Together these used 55 vCPU-minutes."]}}